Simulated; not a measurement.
{"formula": "CaS", "space_group": "Fm-3m", "property": "relaxed structure and ground state", "method": {"name": "B3LYP", "program": "dft", "in_general": "The crystal is relaxed with density functional theory in a plane-wave PAW code, using B3LYP, a hybrid functional that was fitted to molecules, with a fifth of exact exchange, with spin. DFT starts from a learned potential's guess (PET-MAD or PET-OMat) where that lies near the starting structure, and from the starting structure too where the guess goes far. A few collinear magnetic orders are tried wherever a moment survives, and the relaxation keeps the starting symmetry unless such an order lowers it. All this is at 0 K, for perfectly ordered crystals, without zero-point energy, spin–orbit coupling, a Hubbard U or long-range dispersion forces. Here r²SCAN relaxes each crystal first and searches its magnetic orders. B3LYP then relaxes it again on a coarser k-mesh, and its energy is corrected to the usual mesh by the change that r²SCAN shows between the two. In HSE06, where we tested it, that leaves an error of about 2 meV per atom in an insulator, and up to 20 in a metal. Where both functionals give a crystal no moments and a gap of over 0.15 eV, and r²SCAN shows that the coarser mesh displaces its structure, that is corrected in the same way."}, "values": {"volume_Å3_per_atom": 23.84, "density_g_per_cm3": 2.51, "formation_energy_eV_per_atom": -2.465, "band_gap_eV": 3.93, "least_direct_gap_eV": 4.79, "magnetic_order": "none"}, "structure": {"cell": {"a": 5.756}, "sites": [["Ca", "4a", 0, 0, 0], ["S", "4b", 0.5, 0.5, 0.5]], "relaxed_in": "B3LYP", "starting_structure": "a measured one from the Crystallography Open Database", "before_relaxation": {"space_group": "Fm-3m", "cell": {"a": 5.69}, "sites": [["Ca", "4a", 0, 0, 0], ["S", "4b", 0.5, 0.5, 0.5]]}}, "measured": ["Measured at an unlisted temperature: a = 5.690 Å (Wyckoff, Crystal Structures, volume 1, 1963; COD 9008606). The relaxed volume is 3.5% larger."], "notes_on_the_results": {"notes": ["Relaxed CaS: space group Fm-3m, 2 atoms in the primitive cell, 23.84 Å³ per atom, 2.51 g/cm³", "Neighbours: Ca has 6 S at 2.88 Å [CaS₆ octahedron]. S has 6 Ca at 2.88 Å.", "Formation energy: −2.465 eV per atom, from fcc Ca (space group Fm-3m) and orthorhombic S₈ (space group Fddd).", "Magnetism: no moments.", "r²SCAN had relaxed the crystal to 23.10 Å³ per atom.", "Band gap (B3LYP): 3.93 eV, indirect, from Γ to X. The least direct gap is 4.79 eV, at X. On this structure r²SCAN's gap is 2.87 eV, and its least direct gap is 3.67 eV."]}, "run_times": {"this_calculation": ["r²SCAN single point, 4 runs (2 atoms): from 1 s to 2 s (both of those: 9×9×9 k-mesh) on 4 vCPUs, summing to 6 s.", "r²SCAN relaxation (2 atoms, 6×6×6 k-mesh, 4 steps): 2 s on 4 vCPUs (Intel Xeon 6975P-C).", "B3LYP relaxation (2 atoms, 5×5×5 k-mesh, 4 steps): 9 s on 16 vCPUs (Intel Xeon).", "r²SCAN single point with band energies, 2 runs (2 atoms, 6×6×6 k-mesh): 1 s (bands at 52 k-points) and 1 s (bands at 5 k-points) on 4 vCPUs (Intel Xeon).", "B3LYP single point (2 atoms, 6×6×6 k-mesh): 3 s on 16 vCPUs (Intel Xeon).", "Together these used 3.9 vCPU-minutes."]}}